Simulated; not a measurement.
{"formula": "C2H6N4S", "space_group": "P-1", "property": "refractive index and optical absorption", "method": {"name": "r²SCAN+rVV10 by independent particles, moved to HSE06's gap, without excitons, local fields, phonons or spin–orbit coupling", "program": "dft", "known_error": "In our tests on three crystals of molecules or rare-gas atoms the refractive index was 6 to 9% too high, partly because their relaxed cells are denser than the measured ones."}, "notes": ["Local fields, which are strong in a molecule or a molecular ion, would lower the index most along its bonds, and can halve the birefringence.", "The onsets rest on HSE06's gap, which is too narrow in such crystals, and leave out excitons, which lower a real edge and so take back much of that error, or reverse it. In our two tests, that gap lay 0.3 and 0.4 eV above the measured edge of absorption.", "The remaining notes are on the crystal's structure and ground state.", "In a crystal of molecules, the gap in r²SCAN+rVV10 was typically 35 to 45% narrower than by G₀W₀ in our tests."], "caution": "The crystal's structure or ground state is in some doubt; see the notes after the results.", "structure": {"cell": {"a": 6.637, "b": 6.971, "c": 12.408, "alpha": 91.53, "beta": 104.4, "gamma": 103.35}, "sites": [["C", "2i", 0.0273, 0.4893, 0.3184], ["C", "2i", 0.0452, 0.011, 0.1838], ["C", "2i", 0.2481, 0.0715, 0.5567], ["C", "2i", 0.2899, 0.6003, 0.0334], ["H", "2i", 0.2114, 0.8974, 0.6825], ["H", "2i", 0.2033, 0.4135, 0.8925], ["H", "2i", 0.2022, 0.2213, 0.6873], ["H", "2i", 0.2435, 0.7798, 0.5637], ["H", "2i", 0.2416, 0.3008, 0.0179], ["H", "2i", 0.2367, 0.3591, 0.5738], ["H", "2i", 0.2431, 0.7454, 0.894], ["H", "2i", 0.2863, 0.9559, 0.4131], ["H", "2i", 0.2793, 0.2041, 0.4151], ["H", "2i", 0.3083, 0.8926, 0.0198], ["H", "2i", 0.3318, 0.4935, 0.1867], ["H", "2i", 0.3725, 0.7497, 0.1868], ["N", "2i", 0.1324, 0.0571, 0.8127], ["N", "2i", 0.1411, 0.5646, 0.7465], ["N", "2i", 0.2371, 0.9038, 0.6055], ["N", "2i", 0.226, 0.2301, 0.6097], ["N", "2i", 0.2328, 0.4233, 0.9768], ["N", "2i", 0.2985, 0.7623, 0.9784], ["N", "2i", 0.2841, 0.0806, 0.4557], ["N", "2i", 0.342, 0.616, 0.1445], ["S", "2i", 0.2633, 0.5655, 0.4078], ["S", "2i", 0.2946, 0.107, 0.1825]], "relaxed_in": "r²SCAN+rVV10", "starting_structure": "a measured one from the Crystallography Open Database"}, "values": {"refractive_index_at_long_wavelengths": 1.73, "electronic_permittivity": 2.99, "refractive_index_at_589_nm": 1.76, "refractive_index_at_589_nm_by_polarisation": {"at 22° from b": 1.68, "at 15° from c": 1.73, "at 37° from a": 1.87}, "birefringence_at_long_wavelengths": 0.173, "birefringence_at_589_nm": 0.195, "abbe_number": 32, "onset_of_direct_absorption_at_1_per_μm_eV": 5.7, "onset_above_band_gap_eV": 0.09, "onset_of_direct_absorption_at_10_per_μm_eV": 6.0, "direct_absorption_at_589_nm_per_μm": 0, "efficiency_of_an_ideal_solar_cell_0.5_μm_thick_by_direct_absorption_percent": 0.0}, "ground_state": {"method": "r²SCAN+rVV10", "program": "dft", "energy_above_hull_meV_per_atom": 41, "magnetic_order": "none"}, "notes_on_the_results": {"notes": ["Every transition is moved up by 0.85 eV, which makes the least direct gap 5.64 eV, as in HSE06. The band gap in HSE06 is 5.61 eV, and without phonons nothing is absorbed between the two.", "The transition across r²SCAN+rVV10's least direct gap, at Γ, is forbidden or nearly so: its Kane energy 2|p|²/m is under 0.01 eV. The first transition at that point whose mean Kane energy is 1 eV or more lies 0.78 eV higher.", "The polarisations' onsets lie close together: their spread, from where one reaches 1 per μm to where all do, is 0.07 eV.", "Up to 13 eV, the mean ε₂, smoothed by 0.1 eV, has peaks of 6.4 at 6.8 eV and 2.3 at 12.0 eV.", "The remaining notes are on the crystal's structure and ground state.", "Another structure of this formula, a measured one (COD 2016488) in space group C2/c, made of separate C₂H₆N₄S molecules, lies 6 meV per atom below the crystal."]}, "run_times": {"this_property": ["HSE06 single point with band energies (52 atoms, 12 k-points, bands at 7 k-points): 27 s on 16 vCPUs (AMD EPYC).", "r²SCAN+rVV10 single point with independent-particle optics (52 atoms, 32 k-points, 209 bands, k·p interpolation between the k-points): 40 s on 16 vCPUs (AMD EPYC).", "r²SCAN+rVV10 single point with independent-particle optics (52 atoms, 32 k-points, 1 k-point for the optics, 86 empty bands): 32 s on 16 vCPUs (AMD EPYC).", "Together these used 26 vCPU-minutes."]}}